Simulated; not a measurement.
{"title": "Neutral ligand's displacement, on hydroxylated α-Al₂O₃(0001), with 15.3 bridging OH per nm²: a surface O displaces CO from Co(CO)₃(NO)", "sort": "neutral ligand's displacement", "process": "Steps of this sort occur in a precursor's half-cycle of atomic layer deposition. These molecules and this surface are one of many combinations that were calculated for comparison, and need not be a working process.", "equation": "Co(CO)₃(NO) → Co(CO)₂(NO)* + CO", "notation": "A star marks what is bound to the surface. CO is carbonyl and NO is nitrosyl.", "surface": "hydroxylated α-Al₂O₃(0001), with 15.3 bridging OH per nm²", "molecules": ["Co(CO)₃(NO), tricarbonyl(nitrosyl)cobalt", "CO, carbon monoxide"], "series": [{"series": "on several surfaces: a surface X displaces CO from Co(CO)₃(NO)", "what_changes": "the surface", "here": "hydroxylated α-Al₂O₃(0001), with 15.3 bridging OH per nm²"}, {"series": "on hydroxylated α-Al₂O₃(0001), with 15.3 bridging OH per nm²: a surface O displaces CO from a precursor of Co", "what_changes": "the rest of the precursor", "here": "Co(CO)₃(NO)"}], "method": {"slab": "The slab was cut from the bulk crystal, with 4 Al–O₃–Al layers, of which the lowest is held. Each outer Al was replaced by three H. Its back is bare and relaxed. The cell has r²SCAN+rVV10's own lattice constants. For this record DFT relaxed all but the 35 held atoms of the slab's 154 (Al₄₉H₂₁O₈₄), in a periodic cell of 12.58 by 12.58 Å at 120° (1.37 nm²) that is 27.5 Å high.", "dft": "Plane-wave PAW DFT in our DFT code, with a cutoff of 540 eV (around which the plane waves fade out), the Γ point alone, Gaussian smearing of 0.01 eV and a dipole correction. Each gas is one molecule in a box, at the same cutoff. Structures were converged on r²SCAN+rVV10's own forces, to 0.03 eV/Å unless a doubt says otherwise, by our optimiser, in which a learned potential only chooses the next point. Each energy is then a single point with a search for lower electronic states, magnetic ones included. The values in HSE06-D3(BJ), rev-vdW-DF2, RPBE and ωB97M-V are such single points on r²SCAN+rVV10's structures, and not those methods' own minima or saddles. RPBE has no dispersion term, so can put a state that dispersion binds, as it does a large adsorbed molecule, far too high.", "search": "Paths were searched with the potential PET-MAD (PET-MAD-S 1.6, learned from r²SCAN without spin), with D3(BJ) added. From 6 choices of reacting atoms it relaxed 224 poses with the bonds half made, tried to climb from 35 of them to saddles, and drove the bonds from 20 other starts, and found 41 paths, repeats included. A second learned potential made 174 further searches for saddles and relaxed 200 poses of the adsorbed gas. The path that is given began as the second potential's proposal. 5 of the lowest paths were then tried in DFT. The record gives one that runs downhill from the gas if there is one, and otherwise the lowest, preferring those without side reactions. Each saddle has a negative curvature in DFT, and was followed down on both sides. A lower path, or another reaction altogether, may exist. Any barrier between the gas and the path's start wasn't searched for in DFT.", "zero_point_terms": "They are harmonic, from the vibrations of 13 atoms at and around the reacting bonds, with all the others held. Each is for r²SCAN+rVV10's own states, and needn't suit a method whose value is between others.", "warnings": "The optimiser's points go through the program's interface for dynamics, which can warn of a trajectory's energy whenever the search jumps to an unrelated structure. A real change of electronic state at a given structure shows against its single point, and is then listed as a doubt."}, "known_errors": ["This sort of step hasn't been checked against measurements. Where 17 of our saddles' energies from the gas were set against experiments, mostly for small molecules on silicon and metals, r²SCAN+rVV10 was off by 0.38 eV on average (70% of their mean size), and too low in 16. On the same structures the error was 0.30 eV (55%) in rev-vdW-DF2, 0.28 eV (51%) in RPBE.", "In 97 random steps of this kind, searched with one potential, a second search with twice the tries found a path more than 0.1 eV lower, or one with no barrier, in 16, where barriers averaged 0.9 eV. Three slower ones hadn't ended, and neither search can find a mechanism that wasn't among its routes.", "On our structures, mostly of non-metals, VASP's single points repeated 133 of r²SCAN+rVV10's barriers to 0.008 eV on average (1% of their mean size), and 159 reaction energies to 0.012 eV (1%). A finer k-mesh moved such values by under 0.01 eV on average (under 1%), and by 0.17 eV at most.", "Energies are electronic ones, extrapolated to no smearing, with no zero-point, thermal or entropy terms and no spin–orbit coupling. They hold for this slab and coverage, and the slab's size wasn't varied for this case."], "reacting_bonds": {"site_and_mechanism": "at an OH bonded to two Al", "bonds_to_form": ["Co155–O128"], "bonds_to_break": ["Co155–C156"]}, "outcome": "One saddle was found on the path.", "values": [{"quantity": "barrier", "definition": "The energy of the saddle less that of the adsorbed complex. The path itself starts 0.20 eV above the latter, and no barrier between those two was calculated.", "eV": {"r²SCAN+rVV10": 1.43, "HSE06-D3(BJ)": 1.3, "rev-vdW-DF2": 1.35, "RPBE": 1.56, "ωB97M-V": 1.21}, "agreement": "The slab's 4 methods with dispersion span 0.22 eV, or 15% of r²SCAN+rVV10's value.", "zero_point_term_to_add_eV": {"r²SCAN+rVV10": -0.08}}, {"quantity": "saddle's energy from the gas", "definition": "The energy of the saddle less that of the reactants apart. It's negative where the saddle lies below the gas's level.", "eV": {"r²SCAN+rVV10": 0.92, "HSE06-D3(BJ)": 0.74, "rev-vdW-DF2": 0.97, "RPBE": 1.9, "ωB97M-V": 0.69}, "agreement": "The slab's 4 methods with dispersion agree on the sign, and span 0.28 eV, or 30% of r²SCAN+rVV10's value. RPBE, without dispersion, has the same sign as r²SCAN+rVV10.", "zero_point_term_to_add_eV": {"r²SCAN+rVV10": -0.06}}, {"quantity": "reverse barrier", "definition": "The energy of the saddle less that of the path's end.", "eV": {"r²SCAN+rVV10": 0.66, "HSE06-D3(BJ)": 0.72, "rev-vdW-DF2": 0.63, "RPBE": 0.58, "ωB97M-V": 0.76}, "agreement": "The slab's 4 methods with dispersion span 0.13 eV, or 20% of r²SCAN+rVV10's value.", "zero_point_term_to_add_eV": {"r²SCAN+rVV10": -0.01}}, {"quantity": "largest rise", "definition": "Each method's own largest rise from one state to a later one, between the reactants and the products, among the states that it calculated. In r²SCAN+rVV10 it's from the adsorbed complex to the saddle.", "eV": {"r²SCAN+rVV10": 1.43, "HSE06-D3(BJ)": 1.3, "rev-vdW-DF2": 1.35, "RPBE": 1.9, "ωB97M-V": 1.21}, "agreement": "The slab's 4 methods with dispersion span 0.22 eV, or 15% of r²SCAN+rVV10's value.", "zero_point_term_to_add_eV": {"r²SCAN+rVV10": -0.08}}, {"quantity": "adsorption energy", "definition": "The energy of the adsorbed complex less that of the reactants apart. It's negative where the gas binds, before it reacts. Only places near the reacting sites were searched.", "eV": {"r²SCAN+rVV10": -0.51, "HSE06-D3(BJ)": -0.56, "rev-vdW-DF2": -0.38, "RPBE": 0.34, "ωB97M-V": -0.52}, "agreement": "The slab's 4 methods with dispersion agree on the sign, and span 0.18 eV, or 35% of r²SCAN+rVV10's value. RPBE, without dispersion, has the opposite sign to r²SCAN+rVV10.", "zero_point_term_to_add_eV": {"r²SCAN+rVV10": 0.02}}, {"quantity": "reaction energy", "definition": "The energy of the products apart less that of the reactants apart. It's negative where the step releases energy. The surface after was relaxed from this path's end, and may not be in its lowest form.", "eV": {"r²SCAN+rVV10": 0.5, "HSE06-D3(BJ)": 0.27, "rev-vdW-DF2": 0.56, "RPBE": 1.24, "ωB97M-V": 0.16}, "agreement": "The slab's 4 methods with dispersion agree on the sign, and span 0.40 eV, or 80% of r²SCAN+rVV10's value. RPBE, without dispersion, has the same sign as r²SCAN+rVV10.", "zero_point_term_to_add_eV": {"r²SCAN+rVV10": -0.08}}, {"quantity": "reaction energy to the lowest product found", "definition": "The same equation's energy, to the lowest product of a separate search over sites and conformers, which a learned potential proposed and DFT relaxed. No path to that product was calculated. This case's series take this value. Its route or site, before it relaxed: at an OH bonded to two Al. In it O128 is bonded to H151, Al109, Al100 and Co155; Co155 is bonded to N162, C156, C158 and O128.", "eV": {"r²SCAN+rVV10": 0.45, "HSE06-D3(BJ)": 0.2, "rev-vdW-DF2": 0.52, "RPBE": 1.24, "ωB97M-V": 0.05}, "agreement": "The slab's 4 methods with dispersion agree on the sign, and span 0.47 eV, or 104% of r²SCAN+rVV10's value. RPBE, without dispersion, has the same sign as r²SCAN+rVV10."}, {"quantity": "reaction energy before anything leaves", "definition": "The energy of the path's end less that of the reactants apart.", "eV": {"r²SCAN+rVV10": 0.26, "HSE06-D3(BJ)": 0.02, "rev-vdW-DF2": 0.35, "RPBE": 1.32, "ωB97M-V": -0.07}, "agreement": "The slab's 4 methods with dispersion disagree on the sign, and span 0.42 eV, or 162% of r²SCAN+rVV10's value. RPBE, without dispersion, has the same sign as r²SCAN+rVV10.", "zero_point_term_to_add_eV": {"r²SCAN+rVV10": -0.05}}, {"quantity": "desorption energy of what leaves", "definition": "The energy of the products apart less that of the path's end. It includes the surface's relaxation afterwards, and no barrier to it was searched for.", "eV": {"r²SCAN+rVV10": 0.24, "HSE06-D3(BJ)": 0.25, "rev-vdW-DF2": 0.21, "RPBE": -0.08, "ωB97M-V": 0.23}, "agreement": "The slab's 4 methods with dispersion agree on the sign, and span 0.04 eV, or 17% of r²SCAN+rVV10's value. RPBE, without dispersion, has the opposite sign to r²SCAN+rVV10.", "zero_point_term_to_add_eV": {"r²SCAN+rVV10": -0.03}}], "rate_constants": {"about": "log₁₀ of rates in s⁻¹ over one saddle at one site, by harmonic transition-state theory. Each takes its method's energies, and r²SCAN+rVV10's quantum vibrations of the atoms that the zero-point terms cover, with those under 50 cm⁻¹ raised to that. The spread is that of the methods with dispersion. It isn't the whole error, since tunnelling, other paths, anharmonic motion and the other atoms' entropy are left out. None is given where a barrier is too low for the theory, or from a molecule that the method binds by under 3kT. They haven't been checked against measurements, and aren't rates of growth or etching.", "tables": [{"of": "From the gas over the saddle. It's for a free site and an ideal gas at 1 Torr, and holds while adsorbed molecules mostly desorb again. None is given where they would mostly fill the site.", "rates": [{"celsius": 100, "log10_per_second": {"r²SCAN+rVV10": -11.1, "HSE06-D3(BJ)": -8.7, "rev-vdW-DF2": -11.9, "RPBE": -24.4, "ωB97M-V": -8.1}, "spread_in_decades": 3.8}, {"celsius": 200, "log10_per_second": {"r²SCAN+rVV10": -8.4, "HSE06-D3(BJ)": -6.5, "rev-vdW-DF2": -9.0, "RPBE": -18.9, "ωB97M-V": -6.0}, "spread_in_decades": 3.0}, {"celsius": 300, "log10_per_second": {"r²SCAN+rVV10": -6.6, "HSE06-D3(BJ)": -5.0, "rev-vdW-DF2": -7.1, "RPBE": -15.2, "ωB97M-V": -4.6}, "spread_in_decades": 2.5}, {"celsius": 400, "log10_per_second": {"r²SCAN+rVV10": -5.3, "HSE06-D3(BJ)": -4.0, "rev-vdW-DF2": -5.7, "RPBE": -12.7, "ωB97M-V": -3.6}, "spread_in_decades": 2.1}]}, {"of": "From the adsorbed complex over the saddle. The molecule can desorb instead, so this doesn't rank gases by how readily they react.", "rates": [{"celsius": 100, "log10_per_second": {"r²SCAN+rVV10": -5.2, "HSE06-D3(BJ)": -3.5, "rev-vdW-DF2": -4.2, "RPBE": null, "ωB97M-V": -2.3}, "spread_in_decades": 2.9}, {"celsius": 200, "log10_per_second": {"r²SCAN+rVV10": -1.3, "HSE06-D3(BJ)": 0.1, "rev-vdW-DF2": -0.5, "RPBE": null, "ωB97M-V": 1.0}, "spread_in_decades": 2.3}, {"celsius": 300, "log10_per_second": {"r²SCAN+rVV10": 1.3, "HSE06-D3(BJ)": 2.5, "rev-vdW-DF2": 2.0, "RPBE": null, "ωB97M-V": 3.2}, "spread_in_decades": 1.9}, {"celsius": 400, "log10_per_second": {"r²SCAN+rVV10": 3.1, "HSE06-D3(BJ)": 4.1, "rev-vdW-DF2": 3.7, "RPBE": null, "ωB97M-V": 4.8}, "spread_in_decades": 1.7}]}, {"of": "Backwards from the path's end over the saddle. The molecule can desorb instead, so this doesn't rank gases by how readily they react.", "rates": [{"celsius": 100, "log10_per_second": {"r²SCAN+rVV10": 3.0, "HSE06-D3(BJ)": 2.3, "rev-vdW-DF2": 3.5, "RPBE": null, "ωB97M-V": 1.6}, "spread_in_decades": 1.9}, {"celsius": 200, "log10_per_second": {"r²SCAN+rVV10": 4.9, "HSE06-D3(BJ)": 4.3, "rev-vdW-DF2": 5.3, "RPBE": null, "ωB97M-V": 3.8}, "spread_in_decades": 1.5}, {"celsius": 300, "log10_per_second": {"r²SCAN+rVV10": 6.1, "HSE06-D3(BJ)": 5.6, "rev-vdW-DF2": 6.4, "RPBE": null, "ωB97M-V": 5.2}, "spread_in_decades": 1.2}, {"celsius": 400, "log10_per_second": {"r²SCAN+rVV10": 7.0, "HSE06-D3(BJ)": 6.5, "rev-vdW-DF2": 7.2, "RPBE": null, "ωB97M-V": 6.2}, "spread_in_decades": 1.0}]}]}, "notes": ["In HSE06-D3(BJ) the atoms' moments differ much from r²SCAN+rVV10's in the arriving gas, the saddle, the path's end, the adsorbed complex and the surface after the step.", "In ωB97M-V the atoms' moments differ much from r²SCAN+rVV10's in the arriving gas, the saddle, the path's end, the adsorbed complex and the surface after the step."], "states": {"about": "All of these are r²SCAN+rVV10's, unless a key names another method. An atom's number is its place in the cell, and a bonded neighbour is any atom within about 1.3 times the sum of the covalent radii, which at a saddle can be a mere contact. Energies count from the surface before the step, with any arriving gas far away. An imaginary wavenumber is from DFT's curvature along a direction that the optimiser's model gave, so its size is a lower limit. Stiff vibrations are the harmonic ones above 1300 cm⁻¹, of the atoms around the reacting bonds alone. A slab's gap and edges are those of the whole thin slab at its k-points, surface states and underside included, so they aren't the material's own. Where a molecule has no bound empty level, its LUMO is a state of its box. The dipole is the whole cell's, and is positive where its positive end is on top.", "in_order": [{"state": "the surface before the step", "is": "a minimum", "stiff_vibrations_per_cm": [3614], "bonded_neighbours_Å": {"O128": "H151 0.97, Al109 1.82, Al100 1.93"}, "bader_charges_e": {"O128": -1.5}, "gap_eV": {"r²SCAN+rVV10": 5.0, "HSE06-D3(BJ)": 5.69}, "band_edges_from_the_vacuum_eV": {"r²SCAN+rVV10": {"highest_filled": -5.57, "lowest_empty": -0.57}, "HSE06-D3(BJ)": {"highest_filled": -6.32, "lowest_empty": -0.63}}, "dipole_e_Å": 0.84}, {"state": "the arriving gas", "is": "a molecule of CoC₃NO₄", "lengths_Å": {"Co155–C156": 1.78}, "stiff_vibrations_per_cm": [1907, 2077, 2078, 2143], "bonded_neighbours_Å": {"Co155": "N162 1.64, C156 1.78, C160 1.78, C158 1.78", "C156": "O157 1.14, Co155 1.78"}, "bader_charges_e": {"Co155": 0.78, "C156": 1.01}, "homo_lumo_gap_eV": {"r²SCAN+rVV10": 3.35, "HSE06-D3(BJ)": 4.33}}, {"state": "the adsorbed complex", "is": "a minimum off the path, the lowest that was found with the gas whole, which may lie at another site", "energy_eV": -0.51, "lengths_Å": {"Co155–C156": 1.78, "Co155–H134": 2.92, "N162–H134": 2.57}, "stiff_vibrations_per_cm": [1891, 2066, 2078, 2137, 3600], "bonded_neighbours_Å": {"H134": "O113 0.96", "Co155": "N162 1.64, C156 1.78, C160 1.78, C158 1.79", "C156": "O157 1.14, Co155 1.78", "N162": "O163 1.15, Co155 1.64"}, "bader_charges_e": {"H134": 0.56, "Co155": 0.78, "C156": 1.01, "N162": 0.12, "sum over the atoms from the gas": -0.01}, "gap_eV": {"r²SCAN+rVV10": 2.64, "HSE06-D3(BJ)": 4.11}, "dipole_e_Å": 0.63}, {"state": "the path's start", "is": "a minimum", "energy_eV": -0.31, "lengths_Å": {"Co155–O128": 4.11, "Co155–C156": 1.79}}, {"state": "the saddle", "is": "a saddle", "energy_eV": 0.92, "lengths_Å": {"Co155–O128": 2.35, "Co155–C156": 2.55}, "angles_deg": {"C156–Co155–O128": 87}, "imaginary_wavenumber_per_cm": 162, "stiff_vibrations_per_cm": [1765, 2022, 2069, 2110, 3522], "bonded_neighbours_Å": {"O128": "H151 0.98, Al109 1.85, Al100 2.01", "Co155": "N162 1.67, C158 1.75, C160 1.76", "C156": "O157 1.13"}, "bader_charges_e": {"O128": -1.47, "Co155": 0.82, "C156": 1.13}, "gap_eV": {"r²SCAN+rVV10": 2.3, "HSE06-D3(BJ)": 3.35}, "dipole_e_Å": 0.24}, {"state": "the path's end", "is": "a minimum", "energy_eV": 0.26, "lengths_Å": {"Co155–O128": 2.09, "Co155–C156": 4.62}, "stiff_vibrations_per_cm": [1842, 1999, 2063, 2189, 3455], "bonded_neighbours_Å": {"O128": "H151 0.98, Al109 1.87, Al100 2.03, Co155 2.09", "Co155": "N162 1.63, C160 1.75, C158 1.75, O128 2.09", "C156": "O157 1.13"}, "bader_charges_e": {"O128": -1.44, "Co155": 0.84, "C156": 1.2}, "gap_eV": {"r²SCAN+rVV10": 2.53, "HSE06-D3(BJ)": 3.68}, "dipole_e_Å": 0.26}, {"state": "the surface after the step", "is": "a minimum", "lengths_Å": {"Co155–O128": 2.09}, "stiff_vibrations_per_cm": [1842, 2002, 2063, 3456], "bonded_neighbours_Å": {"O128": "H151 0.98, Al109 1.87, Al100 2.03, Co155 2.09", "Co155": "N162 1.63, C158 1.75, C160 1.76, O128 2.09"}, "bader_charges_e": {"O128": -1.44, "Co155": 0.84}, "gap_eV": {"r²SCAN+rVV10": 2.52, "HSE06-D3(BJ)": 3.68}, "band_edges_from_the_vacuum_eV": {"r²SCAN+rVV10": {"highest_filled": -5.71, "lowest_empty": -3.18}, "HSE06-D3(BJ)": {"highest_filled": -6.13, "lowest_empty": -2.46}}, "dipole_e_Å": 0.25}, {"state": "the leaving gas", "is": "a molecule of CO", "stiff_vibrations_per_cm": [2195], "bonded_neighbours_Å": {"C156": "O157 1.13"}, "bader_charges_e": {"C156": 1.21}, "homo_lumo_gap_eV": {"r²SCAN+rVV10": 7.82, "HSE06-D3(BJ)": 9.19}}]}, "structures": {"about": "Positions in Å of the reacting groups and the atoms that hold them, with the vacuum along +z. The slab is periodic in its plane, so two bonded atoms may be printed a cell apart. The minima and saddles are r²SCAN+rVV10's.", "the path's start": "Al100 1.80 5.19 11.39; Al109 3.57 3.13 11.72; O128 3.17 4.65 12.63; H151 3.92 5.27 12.65; Co155 3.71 5.21 16.67; C156 2.66 4.05 15.81; O157 1.94 3.30 15.33; C158 4.56 4.12 17.80; O159 5.11 3.44 18.52; C160 2.54 6.04 17.71; O161 1.79 6.58 18.37; N162 4.70 6.24 15.86; O163 5.40 7.03 15.39", "the saddle": "Al100 1.78 5.19 11.39; Al109 3.58 3.12 11.72; O128 3.18 4.63 12.71; H151 3.93 5.26 12.65; Co155 3.25 4.62 15.06; C156 1.36 2.91 14.99; O157 1.10 2.00 15.61; C158 3.90 3.27 15.96; O159 4.36 2.50 16.68; C160 2.07 5.43 16.08; O161 1.44 5.95 16.88; N162 4.53 5.69 15.02; O163 5.30 6.28 15.67", "the path's end": "Al100 1.77 5.20 11.37; Al109 3.58 3.11 11.72; O128 3.23 4.66 12.69; H151 3.98 5.29 12.57; Co155 3.26 4.73 14.78; C156 -0.69 2.39 15.29; O157 0.20 1.88 15.76; C158 3.39 3.06 15.31; O159 3.47 2.01 15.78; C160 1.69 5.14 15.45; O161 0.76 5.39 16.08; N162 4.45 5.71 15.30; O163 5.24 6.33 15.89"}, "run_times": ["search for the step's paths with the learned potential PET-MAD and D3(BJ) (163 atoms): 10,234 s on 16 vCPUs (AMD EPYC).", "first guesses at the step's saddles with the learned potential PET-MAD and D3(BJ) (163 atoms): 428 s on 16 vCPUs (Intel Xeon).", "searches for saddles and their ends with a learned potential, and not DFT, 3 runs (163 atoms): 68 to 259 s each on one shared H100.", "turning groups about their bonds, with no energies: 4 s on 4 vCPUs (Intel Xeon).", "relaxations with a learned potential, and not DFT, 2 runs (161 to 163 atoms): 17 to 32 s each on one shared H100.", "checks of the proposed structures with the learned potential PET-MAD and D3(BJ), 2 runs (163 atoms): 33 to 289 s each on 8 vCPUs (Intel Xeon).", "r²SCAN+rVV10 relaxation in our DFT code, with the learned potential PET-MAD choosing the steps, 15 runs (154 to 163 atoms): 34 to 2,834 s each on 16 vCPUs (AMD EPYC, Intel Xeon).", "r²SCAN+rVV10 single point in our DFT code, with a search for lower electronic states, 13 runs (154 to 163 atoms): 51 to 392 s each on 16 vCPUs (AMD EPYC, AMD EPYC 9755, Intel Xeon, Intel Xeon 6975P-C, Intel Xeon Platinum 8124M, Intel Xeon Platinum 8488C).", "r²SCAN+rVV10 relaxation of a molecule in our DFT code, with the learned potential PET-MAD choosing the steps, 2 runs (2 to 9 atoms): 16 to 77 s each on 8 vCPUs (AMD EPYC, Intel Xeon).", "r²SCAN+rVV10 single point of a molecule in our DFT code, with a search for lower electronic states, 2 runs (2 to 9 atoms): 16 to 106 s each on 8 vCPUs (AMD EPYC).", "r²SCAN+rVV10 search for saddles and their ends in our DFT code, with the learned potential PET-MAD choosing the steps, 5 runs (163 atoms): 1,291 to 11,277 s each on 16 vCPUs (AMD EPYC, Intel Xeon).", "search for the lowest product with the learned potential PET-MAD and D3(BJ) (163 atoms): 472 s on 16 vCPUs (AMD EPYC).", "rev-vdW-DF2 single point in our DFT code, with a search for lower electronic states, 2 runs (154 to 161 atoms): 34 to 109 s each on 16 vCPUs (AMD EPYC).", "RPBE single point in our DFT code, with a search for lower electronic states, 2 runs (154 to 161 atoms): 23 to 81 s each on 16 vCPUs (AMD EPYC).", "HSE06-D3(BJ) single point in our DFT code, with a search for lower electronic states (161 atoms): 22 s on one H100.", "ωB97M-V single point in our DFT code, with a search for lower electronic states (161 atoms): 46 s on one H100.", "rev-vdW-DF2 single point of a molecule in our DFT code, with a search for lower electronic states, 2 runs (2 to 9 atoms): 12 to 40 s each on 8 vCPUs (AMD EPYC, AMD EPYC 9755).", "RPBE single point of a molecule in our DFT code, with a search for lower electronic states, 2 runs (2 to 9 atoms): 7 to 22 s each on 8 vCPUs (AMD EPYC, AMD EPYC 9755).", "HSE06-D3(BJ) single point of a molecule in our DFT code, with a search for lower electronic states (9 atoms): 13 s on one H100.", "ωB97M-V single point of a molecule in our DFT code, with a search for lower electronic states (9 atoms): 21 s on one H100.", "HSE06-D3(BJ) single point of a molecule in our DFT code, with a search for lower electronic states (2 atoms): 12 s on 8 vCPUs (AMD EPYC).", "ωB97M-V single point of a molecule in our DFT code, with a search for lower electronic states (2 atoms): 28 s on 8 vCPUs (AMD EPYC).", "HSE06-D3(BJ) single point in our DFT code, with a search for lower electronic states (154 atoms): 17 s on one H200.", "ωB97M-V single point in our DFT code, with a search for lower electronic states (154 atoms): 31 s on one H200.", "rev-vdW-DF2 single points on 4 structures in our DFT code, with a search for lower electronic states (163 atoms): 354 s on 16 vCPUs (AMD EPYC).", "RPBE single points on 4 structures in our DFT code, with a search for lower electronic states (163 atoms): 736 s on 16 vCPUs (Intel Xeon).", "HSE06-D3(BJ) single points on 4 structures in our DFT code, with a search for lower electronic states (163 atoms): 89 s on one H100.", "ωB97M-V single points on 4 structures in our DFT code, with a search for lower electronic states (163 atoms): 208 s on one H100.", "r²SCAN+rVV10 force constants by finite differences in our DFT code, 5 runs (154 to 163 atoms): 256 to 596 s each on 16 vCPUs (AMD EPYC).", "r²SCAN+rVV10 force constants by finite differences in our DFT code, 2 runs (2 to 9 atoms): 27 to 407 s each on 8 vCPUs (AMD EPYC, AMD EPYC 9755)."]}